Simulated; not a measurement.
{"formula": "TiCr2", "space_group": "P6_3/mmc", "property": "relaxed structure and ground state", "method": {"name": "OFR2", "program": "VASP 6.6.1", "in_general": "The crystal is relaxed with density functional theory in VASP, a plane-wave PAW code, using OFR2, a meta-GGA functional that takes the density's Laplacian in place of the orbitals' kinetic energy, with spin. DFT starts from a learned potential's guess (PET-MAD or PET-OMat) where that lies near the starting structure, and from the starting structure too where the guess goes far. A few collinear magnetic orders are tried wherever a moment survives, and the relaxation keeps the starting symmetry unless such an order lowers it. All this is at 0 K, for perfectly ordered crystals, without zero-point energy, spin–orbit coupling, a Hubbard U or long-range dispersion forces. VASP gives the energies, forces and stresses, and our own optimiser moves the atoms and the cell, with the stress corrected for the finite cutoff. In our tests 14 of 17 magnets with up to four atoms gave a result, for 4 to 38 core-hours each, and most larger ones hadn't after three hours on 16 CPUs. Its stress missed its energy's slope by enough to move the volumes of elemental H, Mn and Fe by 4 to 5%, and its forces on Zr were noisy by up to 0.08 eV/Å. Two elements that it doesn't take here converged in it to energies that seem too low by over 0.1 eV per atom, and a compound could do the same.", "caveats": ["In our tests this functional took one or more elements, which it isn't run on, to energies that seem too low by over 0.1 eV per atom. A compound could do the same."]}, "values": {"volume_Å3_per_atom": 13.1, "density_g_per_cm3": 6.42, "formation_energy_eV_per_atom": -0.057, "band_gap_eV": 0.0, "magnetic_order": "none"}, "structure": {"cell": {"a": 4.832, "c": 7.772}, "sites": [["Ti", "4f", "1/3", "2/3", 0.0606], ["Cr", "2a", 0, 0, 0], ["Cr", "6h", 0.8302, 0.6604, 0.25]], "relaxed_in": "OFR2", "starting_structure": "a measured one from the Crystallography Open Database", "before_relaxation": {"space_group": "P6_3/mmc", "cell": {"a": 4.932, "c": 8.005}, "sites": [["Ti", "4f", "1/3", "2/3", 0.0625], ["Cr", "2a", 0, 0, 0], ["Cr", "6h", 0.833, 0.666, 0.25]]}}, "measured": ["Measured at an unlisted temperature: a = 4.932 Å and c = 8.005 Å (Dopovidi Akademii Nauk Ukrains'koi RSR, Seriya A: Fiziko-Tekhnichni ta Matematichni Nauki, page 837, 1970; COD 1525361). The relaxed volume is 6.8% smaller. In the measured cell, the relaxed fractional coordinates put every atom within 0.03 Å of its measured place."], "notes_on_the_results": {"notes": ["Relaxed TiCr₂: space group P6_3/mmc, 12 atoms in the primitive cell, 13.10 Å³ per atom, 6.42 g/cm³", "Neighbours: Ti has 12 Cr (3 at 2.77 and 9 at 2.83 Å) and 4 Ti at 2.94 Å. Cr1 has 6 Cr at 2.41 Å and 6 Ti at 2.83 Å [icosahedron]. Cr2 has 6 Cr (2 at 2.37, 2 at 2.41 and 2 at 2.46 Å) and 6 Ti (2 at 2.77 and 4 at 2.83 Å) [icosahedron].", "Formation energy: −0.057 eV per atom, from hcp Ti (space group P6_3/mmc) and antiferromagnetic bcc Cr (space group Im-3m).", "Magnetism: no moments. No lower state came from starting with parallel or opposed spins.", "Band gap (OFR2): none, so it is a metal. The density of states at the Fermi level, averaged over about 0.1 eV, is 0.56 per eV per atom."]}, "run_times": {"this_calculation": ["VASP, OFR2 single point, 9 runs (12 atoms, light settings): from 5.3 min (196 k-points) to 19 min (196 k-points, spin-polarised) on 4 vCPUs, summing to 1.8 h.", "VASP, OFR2 single point, 11 runs: from 2.7 min (12 atoms, 320 k-points) to 2.8 h (24 atoms, 96 k-points, spin-polarised, light settings) on 16 vCPUs, summing to 5.5 h.", "The learned potential PET-OMat, finite-difference Hessian to precondition DFT's relaxation, 3 runs: from 8 s (24 atoms) to 12 s (12 atoms) on 4 vCPUs (AMD EPYC), summing to 31 s.", "VASP, OFR2 relaxation, 2 runs (12 atoms, 3 steps): 3.4 min (144 k-points) and 11 min (320 k-points) on 16 vCPUs.", "VASP, OFR2 relaxation, with its SCF unconverged (24 atoms, 60 k-points, spin-polarised): 3.1 h on 32 vCPUs (AMD EPYC).", "VASP, check of an input that wasn't run, unfinished: 2 s on 32 vCPUs (AMD EPYC).", "VASP, OFR2 relaxation, unfinished (24 atoms, 60 k-points, spin-polarised): 10 h on 32 vCPUs (AMD EPYC).", "VASP, OFR2 single point, unfinished (24 atoms, 144 k-points, spin-polarised): 6.0 h on 16 vCPUs (AMD EPYC).", "VASP, OFR2 single point with band energies (12 atoms, 320 k-points, bands at 88 k-points): 6.1 min on 16 vCPUs (AMD EPYC).", "Together these used 617 vCPU-hours."]}}